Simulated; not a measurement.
{"formula": "CaMgAu", "space_group": "P-62m", "property": "optical response and colour of a metal", "method": {"name": "r²SCAN", "program": "dft", "known_error": "In our tests on 21 metals, its reflectance near 633 nm missed the measured one by 4 percentage points in the median, but by 19 to 28 in copper, TiN and AuAl₂, and in an earlier test by 38 in VN."}, "notes": ["The spectrum is that of independent particles, without local fields or spin–orbit coupling. The free electrons' damping isn't calculated, but taken as 0.1 eV. The transitions between bands are smeared by 0.1 eV, and their lifetimes, which would smooth peaks and dips, are left out.", "A reflectance is a flat surface's at normal incidence, and the colour is that of its mirror reflection in daylight. They and ε are means over polarisations. The film is free-standing and has that mean ε, and the sunlight is AM1.5G. The sphere is far smaller than the wavelength, and a value for a range is a mean over photon energy.", "r²SCAN puts the filled d bands of Au too high, so any transitions from them begin too low, in a true metal by some tenths of an eV.", "The lowest plasmon is taken as the first energy at which ε₁ rises through zero with an ε₂ under 2, or under 5 if that zero is sharp. The strongest peak of energy loss can lie far higher. Over 8 eV ε₁ often grazes zero, so the plasmon can be many eV wide, and another zero could have counted. Its energy hasn't been tested against measurement."], "caution": "The crystal's structure or ground state is in some doubt; see the notes after the results.", "values": {"unscreened_plasma_energy_of_free_electrons_eV": 4.41, "least_unscreened_plasma_energy_over_polarisations_eV": 4.19, "polarisation_of_plasmon_and_onset": "along c", "lowest_plasmon_eV": 9.24, "interband_onset_eV": null, "reflectance_percent": {"450 nm": 65, "550 nm": 72, "633 nm": 71, "650 nm": 71}, "permittivity_at_633_nm": {"ε1": -13, "ε2": 12}, "interband_ε2": {"0.5 eV": 112, "0.75 eV": 43, "1 eV": 24, "1.25 eV": 18, "1.5 eV": 20, "2 eV": 12, "3 eV": 4.6, "5 eV": 4.4}, "plasmonic_quality_−ε1/ε2_at_633_nm": 1.0, "colour_CIELAB": {"L*": 88, "a*": -2, "b*": 5, "C*": 5}, "sunlight_absorbed_by_an_opaque_piece_percent": 26, "daylight_through_a_10_nm_film_percent": 37, "width_of_hyperbolic_range_eV": 0.0, "absorption_of_a_small_sphere_in_water_um2_per_um3": {"400 to 700 nm": 29, "700 to 1350 nm": 4.6}, "mean_interband_ε2_from_800_to_2500_nm": 35}, "structure": {"cell": {"a": 7.538, "c": 4.304}, "sites": [["Ca", "3f", 0.4103, 0, 0], ["Mg", "3g", 0.7553, 0, 0.5], ["Au", "1a", 0, 0, 0], ["Au", "2d", "1/3", "2/3", 0.5]], "relaxed_in": "r²SCAN", "starting_structure": "a calculated one from the Alexandria database"}, "ground_state": {"method": "r²SCAN", "program": "dft", "energy_above_hull_meV_per_atom": 11, "magnetic_order": "none"}, "notes_on_the_results": {"notes": ["The free electrons' plasma energy is 4.41 eV (4.2 across c and 4.8 along c). The plasmon is given for light polarised along c, where the crystal conducts best. That polarisation's ε₁ first rises through zero at 3.90 eV, but with an ε₂ of 2.2 that is too damped to count as a plasmon. With such a loss a zero counts only if its width is under a fifth of its energy, and this one's width is 0.80 eV. The lowest zero that is sharp, or has little loss, is the plasmon at 9.24 eV. By axis, the lowest plasmons are: 4.42 eV across c and none under 8 eV (a zero at 3.90 eV is too damped) along c.", "Up to 8 eV, the mean ε₂ of the transitions between bands has a local peak of 4.8 at 5.2 eV. For light polarised along c, the ε₂ of the transitions between bands is already over 1 at 0.3 eV, the lowest energy that is looked at, so no onset is given. A clear window, in which it stays under 1 just above the plasmon, is looked for only where the plasmon lies under 5 eV.", "At 633 nm, depending on the polarisation, it reflects 72% across c and 68% along c, a contrast of 5 points by the unrounded values.", "Between 0.5 and 5 eV, a small sphere of it in water absorbs with its most prominent peak at 3.67 eV, where its cross-section for each volume is 136 μm² per μm³ and ε is −3.2 + 2.4i for the polarisation that absorbs most. The sphere's plasmon needs ε₁ near −3.5 and a small ε₂.", "From 3.90 eV to 4.41 eV, ε₁ is negative for one polarisation and positive for another, and that is the widest of several such stretches. But to count as hyperbolic it has to be larger in size than ε₂ in both, and no such range is 0.05 eV wide. Within that stretch it comes nearest at 4.29 eV, where ε is −0.60 + 1.5i across c and 1.2 + 3.2i along c.", "The remaining notes are on the crystal's structure and ground state.", "The crystal lies 11 meV per atom above another structure of this formula, one from OQMD in space group Pnma."]}, "run_times": {"this_property": ["r²SCAN single point with independent-particle optics (9 atoms, 360 k-points, 137 bands, k·p interpolation between the k-points): 94 s on 4 vCPUs (AMD EPYC)."]}}